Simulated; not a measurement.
{"material": "amorphous SiO₂/largely crystalline HfO₂ with an oxide layer of 75% Gd and 25% V", "family": "dipole layers between amorphous silica and largely crystalline hafnia", "design": {"dopant": "V", "codopant": "Gd", "share": 75}, "added_cations_1e14_per_cm2": {"Gd": 5.44, "V": 1.81}, "method": "Learned potentials made this structure. NEP89 quenched the two films, and PET-MAD relaxed them, and then, with every mass set to 25 u, melted the middle of the stack at 5000 K, held it at 3200 K for 4.5 ps, cooled it to 1400 K in 9 ps and then to 100 K, and relaxed it. r²SCAN in VASP at 420 eV (PAW, Γ point, dipole correction) then relaxed it for up to 12 steps, towards 0.12 eV/Å. Atoms tagged 0 stayed where the potentials put them, and those tagged 2 moved as one body. A threshold shift is the vacuum step of a blank, which is the same stack with a layer of HfO₂, less this stack's. The learned potential is poor for open 4f shells, so it melted Y in place of Gd, and only the DFT relaxation tells the two apart. There Gd is trivalent, with its 4f electrons held in the core, so their levels are left out of the gap. Our DFT code has no PAW file of Eu, Gd or Yb with 4f in the core, so VASP calculated these cells. The undoped ones are our DFT code's.", "check_against_measurements": "This method missed its check: for six elements, differences between mean shifts were 0.32 V off, where 0.25 was allowed and predicting no change gives 0.44. That supports a large change's direction, and not its size. The other quantities are unchecked. Measured with Gd alone, in other stacks: about −0.35 V from a cap of unknown dose, though +0.11 V without the gate's silicon overlayer (Caraveo-Frescas et al., Applied Physics Letters, 2012). No measured shift was compared for V.", "limits": "There is no silicon channel, gate metal or fixed charge, and the layer was put at the interface by hand. The potentials have no explicit long-range electrostatics. PET-MAD's energies favour large dipoles more than r²SCAN's do, so it probably exaggerates differences between layers. The slab's free faces can set its gap. The melt's height is fixed by an assumed volume for each oxide, which the added thickness mostly repeats.", "note": "This is one small glass. Its step scatters from glass to glass by 0.6 to 1.2 V, depending on the layer, so only the mean of many is a prediction. A state's shares are of its weight inside VASP's PAW spheres, and another division would give other shares.", "zero_of_the_shifts": "The blank only adds HfO₂ to HfO₂, which should shift nothing, yet its vacuum step lies 0.26 ± 0.05 V from that of the stack with no layer, for an unknown cause. So the zero of these shifts is unsure by about that much, and those from the blank were mostly more negative than the measured ones.", "threshold_shift_of_all_cells_V": {"mean": -0.349, "standard_error": 0.066, "cells": 128, "mean_from_the_stack_with_no_layer": -0.084}, "r2SCAN": {"vacuum_step_hafnia_less_silica_eV": -1.708, "slab_gap_eV": 1.861, "highest_filled_state_shares": {"O": 0.94, "Si": 0.01, "Hf": 0.0, "Gd": 0.01, "V": 0.03}, "lowest_empty_state_shares": {"O": 0.18, "Si": 0.01, "Hf": 0.02, "Gd": 0.01, "V": 0.79}, "threshold_shift_V": 0.137, "largest_force_left_eV_per_angstrom": 1.123, "dopants": {"Gd": {"effective_coordination_number": 4.94, "oxygen_bond_angstrom": 2.284, "share_of_its_oxygens_on_Si": 0.55, "share_of_its_oxygens_on_Hf": 0.32}, "V": {"effective_coordination_number": 4.19, "oxygen_bond_angstrom": 1.766, "share_of_its_oxygens_on_Si": 0.44, "share_of_its_oxygens_on_Hf": 0.33}}, "Si_O_Si_bridges": 40, "oxygens_on_one_Si": 16, "O_O_bonds": 0}, "structure_from_the_learned_potentials": {"cell_angstrom": [10.5, 10.5, 29.0], "elements": "O Si Si O O Si Si O O Si O O O O O O Si Si O O O O O Si O O O O O Si O O Si Si Si O O O O O Si O Si O O Si O Si O O O O O O Si Si Si O Si O Si O O O O O Si Si Si O O O O O O O Hf O O Hf Hf O Hf O Hf O O Hf O O O Hf O O Hf O Hf O O Hf O O O O Hf O O O Hf Hf O O O Hf O Hf O Hf O O O Hf O Hf O Hf O O O Hf O O Hf O O Hf O Hf O O O Hf O O Gd O Gd O O O Gd O O O O Gd Gd O O V V O O Gd O O", "tags": "0111011010010010000011001111000001011000110100110100011000110100110110001221211212112121121222211112112222122112222121112112211212111221221121221111111111111111111111", "positions_angstrom": [[3.617, 1.126, 7.199], [1.682, 2.143, 13.959], [7.612, 0.434, 10.898], [7.158, 0.582, 9.333], [2.63, 7.328, 5.373], [7.321, 7.908, 11.389], [2.891, 1.523, 11.316], [6.095, 4.151, 5.61], [7.298, 7.354, 12.907], [1.507, 3.139, 5.995], [9.418, 0.23, 5.826], [2.036, 8.255, 9.9], [2.141, 4.634, 5.756], [0.182, 6.115, 5.818], [4.418, 1.909, 11.76], [10.441, 2.784, 5.663], [6.279, 2.517, 5.8], [1.749, 6.162, 6.149], [7.219, 9.412, 6.678], [8.988, 1.961, 7.749], [2.519, 10.469, 11.387], [7.187, 9.527, 11.564], [2.459, 2.173, 5.099], [8.832, 9.543, 6.779], [6.226, 3.784, 12.661], [4.354, 8.753, 10.697], [1.872, 2.282, 12.327], [10.006, 4.25, 12.752], [9.32, 8.074, 6.383], [2.61, 7.685, 8.468], [4.846, 8.746, 6.139], [6.202, 2.205, 7.399], [6.778, 5.261, 6.6], [5.288, 7.917, 16.977], [9.443, 6.507, 6.754], [9.185, 0.84, 10.493], [7.062, 1.526, 11.963], [1.699, 2.822, 7.59], [9.465, 6.393, 8.386], [7.808, 2.2, 5.348], [9.846, 6.839, 15.214], [6.12, 6.97, 10.747], [3.26, 8.761, 5.916], [8.664, 7.749, 10.507], [5.09, 1.649, 5.083], [9.194, 1.832, 6.124], [2.73, 1.85, 9.736], [2.816, 8.9, 11.229], [9.324, 9.931, 8.278], [8.348, 5.202, 10.622], [3.969, 6.852, 8.782], [2.619, 8.9, 7.394], [6.53, 4.688, 8.1], [0.47, 8.016, 15.398], [5.853, 2.64, 11.607], [3.077, 2.262, 8.226], [6.088, 8.315, 7.046], [6.265, 6.781, 6.555], [9.313, 6.32, 10.004], [2.655, 8.313, 12.711], [3.602, 1.123, 5.568], [6.056, 3.03, 10.039], [8.343, 5.433, 6.255], [1.749, 6.509, 7.756], [4.938, 7.66, 15.436], [2.66, 9.565, 16.292], [5.746, 3.326, 8.477], [8.748, 0.811, 8.889], [5.045, 7.648, 9.754], [5.972, 8.356, 8.678], [3.092, 10.142, 5.066], [4.138, 3.494, 8.326], [3.69, 4.316, 18.423], [0.252, 7.858, 21.911], [0.3, 9.61, 23.866], [9.32, 9.647, 20.078], [1.666, 9.608, 22.391], [4.003, 0.944, 18.037], [6.806, 0.94, 18.409], [6.915, 2.601, 22.409], [10.433, 7.873, 19.826], [5.504, 0.856, 21.921], [7.822, 2.761, 18.205], [4.134, 2.499, 20.079], [9.507, 4.352, 23.501], [10.409, 5.391, 15.788], [8.359, 9.606, 23.931], [10.43, 4.347, 19.746], [1.61, 3.72, 14.519], [8.026, 4.351, 22.122], [6.527, 4.34, 18.31], [6.915, 6.102, 22.409], [3.102, 9.606, 23.925], [8.361, 6.105, 23.931], [1.666, 2.607, 22.388], [6.653, 9.457, 20.144], [5.23, 7.787, 19.875], [8.347, 7.101, 15.716], [9.042, 4.471, 18.19], [6.918, 9.603, 22.405], [1.39, 9.603, 20.231], [1.923, 2.942, 16.772], [5.545, 2.601, 23.881], [5.5, 4.351, 21.923], [1.665, 6.108, 22.391], [2.781, 7.858, 22.107], [9.358, 6.093, 20.101], [8.03, 7.853, 22.118], [9.505, 7.854, 23.501], [5.208, 4.286, 19.834], [6.662, 6.135, 20.295], [5.501, 7.847, 21.922], [8.36, 2.601, 23.934], [9.507, 0.855, 23.5], [5.546, 6.1, 23.882], [2.628, 9.571, 18.452], [0.25, 4.357, 21.909], [5.341, 0.876, 19.786], [1.38, 7.883, 18.355], [8.843, 7.846, 18.353], [0.302, 2.607, 23.866], [2.688, 2.516, 18.585], [6.619, 2.647, 20.273], [4.248, 4.355, 23.503], [5.544, 9.604, 23.872], [2.577, 6.088, 18.566], [1.392, 6.106, 20.266], [2.784, 0.856, 22.105], [9.383, 2.476, 19.619], [4.248, 7.854, 23.503], [4.069, 6.176, 20.03], [6.168, 7.032, 18.026], [0.003, 0.779, 19.713], [2.779, 4.36, 22.107], [0.301, 6.105, 23.867], [7.929, 9.684, 18.478], [0.254, 0.861, 21.909], [4.25, 0.854, 23.502], [1.431, 0.738, 18.24], [1.375, 2.643, 20.157], [8.032, 0.854, 22.114], [7.899, 6.03, 18.631], [3.103, 2.607, 23.918], [3.103, 6.108, 23.922], [7.86, 5.166, 12.642], [4.132, 9.573, 19.865], [7.979, 1.42, 14.49], [0.25, 6.192, 10.832], [7.888, 2.5, 16.274], [1.802, 5.904, 13.299], [7.115, 8.706, 14.72], [9.437, 0.32, 17.837], [6.195, 9.276, 17.004], [1.114, 4.729, 18.181], [2.553, 5.771, 16.284], [0.265, 10.287, 15.986], [2.614, 7.614, 14.716], [8.791, 10.038, 15.058], [6.161, 0.251, 14.599], [0.351, 5.688, 12.542], [1.432, 4.467, 16.068], [9.72, 6.65, 13.542], [0.327, 1.38, 14.469], [4.371, 0.493, 15.795], [2.998, 1.451, 14.57], [3.947, 7.866, 17.965]]}, "structure_after_r2SCAN": {"cell_angstrom": [10.5, 10.5, 29.0], "elements": "O Si Si O O Si Si O O Si O O O O O O Si Si O O O O O Si O O O O O Si O O Si Si Si O O O O O Si O Si O O Si O Si O O O O O O Si Si Si O Si O Si O O O O O Si Si Si O O O O O O O Hf O O Hf Hf O Hf O Hf O O Hf O O O Hf O O Hf O Hf O O Hf O O O O Hf O O O Hf Hf O O O Hf O Hf O Hf O O O Hf O Hf O Hf O O O Hf O O Hf O O Hf O Hf O O O Hf O O Gd O Gd O O O Gd O O O O Gd Gd O O V V O O Gd O O", "tags": "0111011010010010000011001111000001011000110100110100011000110100110110001221211212112121121222211112112222122112222121112112211212111221221121221111111111111111111111", "positions_angstrom": [[3.617, 1.126, 7.199], [1.07, 1.656, 13.583], [7.458, 0.189, 10.772], [7.088, 0.478, 9.2], [2.63, 7.328, 5.373], [7.497, 7.603, 11.198], [2.935, 1.391, 11.241], [6.095, 4.151, 5.61], [7.384, 7.0, 12.685], [1.507, 3.139, 5.995], [9.418, 0.23, 5.826], [2.112, 8.312, 9.895], [2.141, 4.634, 5.756], [0.182, 6.115, 5.818], [4.274, 2.111, 11.808], [10.441, 2.784, 5.663], [6.279, 2.517, 5.8], [1.749, 6.162, 6.149], [7.219, 9.412, 6.678], [8.988, 1.961, 7.749], [3.118, 10.311, 11.39], [7.18, 9.219, 11.362], [2.459, 2.173, 5.099], [8.832, 9.543, 6.779], [6.458, 3.488, 12.679], [4.46, 8.161, 11.011], [1.62, 1.838, 12.054], [10.332, 3.995, 12.481], [9.32, 8.074, 6.383], [2.61, 7.685, 8.468], [4.846, 8.746, 6.139], [6.202, 2.205, 7.399], [6.778, 5.261, 6.6], [5.403, 7.157, 16.693], [9.443, 6.507, 6.754], [9.012, 0.782, 10.498], [6.716, 1.144, 11.847], [1.699, 2.822, 7.59], [9.465, 6.393, 8.386], [7.808, 2.2, 5.348], [9.998, 6.423, 14.977], [6.396, 6.676, 10.392], [3.26, 8.761, 5.916], [8.975, 7.615, 10.552], [5.09, 1.649, 5.083], [9.194, 1.832, 6.124], [2.762, 1.699, 9.677], [2.928, 8.702, 11.285], [9.324, 9.931, 8.278], [8.596, 5.086, 10.704], [3.969, 6.852, 8.782], [2.619, 8.9, 7.394], [6.53, 4.688, 8.1], [0.469, 7.685, 15.292], [5.826, 2.527, 11.578], [3.077, 2.262, 8.226], [6.088, 8.315, 7.046], [6.265, 6.781, 6.555], [9.528, 6.174, 9.982], [2.377, 8.158, 12.696], [3.602, 1.123, 5.568], [6.066, 2.966, 10.03], [8.343, 5.433, 6.255], [1.749, 6.509, 7.756], [5.006, 7.005, 15.149], [2.82, 8.962, 16.033], [5.746, 3.326, 8.477], [8.698, 0.801, 8.865], [5.155, 7.451, 9.724], [5.972, 8.356, 8.678], [3.092, 10.142, 5.066], [4.138, 3.494, 8.326], [3.81, 3.639, 18.194], [0.341, 7.111, 21.547], [0.39, 8.862, 23.502], [9.439, 8.908, 19.694], [1.756, 8.86, 22.027], [4.083, 0.242, 17.741], [6.912, 0.205, 18.104], [7.004, 1.853, 22.045], [10.516, 7.147, 19.46], [5.593, 0.108, 21.557], [7.932, 2.021, 17.981], [4.256, 1.771, 19.748], [9.596, 3.604, 23.137], [10.733, 5.046, 15.552], [8.448, 8.858, 23.567], [10.537, 3.622, 19.415], [1.475, 3.124, 14.264], [8.116, 3.603, 21.758], [6.662, 3.598, 18.036], [7.004, 5.354, 22.045], [3.191, 8.858, 23.561], [8.45, 5.358, 23.567], [1.755, 1.859, 22.024], [6.768, 8.704, 19.79], [5.367, 7.079, 19.521], [8.418, 6.422, 15.186], [9.174, 3.737, 17.878], [7.008, 8.855, 22.04], [1.479, 8.896, 19.865], [2.633, 2.277, 16.296], [5.634, 1.854, 23.517], [5.589, 3.603, 21.559], [1.754, 5.36, 22.026], [2.87, 7.11, 21.743], [9.472, 5.372, 19.751], [8.119, 7.105, 21.753], [9.594, 7.106, 23.137], [5.328, 3.582, 19.515], [6.77, 5.415, 19.956], [5.59, 7.099, 21.558], [8.449, 1.853, 23.57], [9.597, 0.107, 23.136], [5.635, 5.352, 23.518], [2.728, 8.891, 18.112], [0.339, 3.609, 21.545], [5.429, 0.123, 19.432], [1.516, 7.135, 18.047], [8.927, 7.106, 17.987], [0.392, 1.859, 23.502], [2.807, 1.84, 18.306], [6.717, 1.9, 19.94], [4.338, 3.607, 23.139], [5.634, 8.856, 23.508], [2.74, 5.388, 18.288], [1.476, 5.293, 19.884], [2.873, 0.108, 21.741], [9.499, 1.778, 19.383], [4.338, 7.106, 23.139], [4.176, 5.5, 19.732], [6.192, 6.126, 17.667], [0.109, 0.069, 19.37], [2.869, 3.612, 21.743], [0.39, 5.358, 23.503], [8.053, 8.993, 18.116], [0.344, 0.113, 21.545], [4.339, 0.106, 23.137], [1.532, 0.099, 17.891], [1.473, 1.931, 19.838], [8.121, 0.106, 21.75], [8.002, 5.283, 18.299], [3.192, 1.859, 23.554], [3.192, 5.361, 23.558], [8.14, 4.893, 12.784], [4.238, 8.852, 19.518], [7.714, 1.0, 14.222], [0.554, 5.943, 10.559], [7.853, 1.948, 16.058], [2.194, 5.414, 13.019], [6.961, 8.261, 14.47], [9.521, -0.259, 17.546], [6.432, 8.418, 16.807], [1.289, 3.852, 17.785], [2.804, 5.107, 16.025], [0.175, 9.915, 15.521], [2.708, 7.168, 14.577], [8.61, 9.588, 14.841], [5.788, -0.237, 14.47], [0.706, 5.413, 12.266], [1.648, 3.852, 15.85], [10.116, 6.39, 13.293], [-0.446, 1.249, 13.999], [3.868, 0.319, 15.403], [1.952, 0.504, 14.267], [4.048, 7.168, 17.661]]}, "run_times": ["melt and quench of 2 cells with the learned potential PET-MAD, 64 runs (166 atoms): 2,123 to 7,068 s each on 4 vCPUs (AMD EPYC, Intel Xeon).", "r²SCAN relaxation in VASP, 128 runs (166 atoms): 1,186 to 7,533 s each on 16 vCPUs (AMD EPYC, Intel Xeon).", "HSE06 single point in VASP, 4 runs (166 atoms): 1,596 to 2,105 s each on 16 vCPUs (AMD EPYC)."]}